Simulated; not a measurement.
{"formula": "BaSrCu2Se2F2", "space_group": "P4mm", "property": "refractive index and optical absorption", "method": {"name": "r²SCAN by independent particles, moved to HSE06's gap, without excitons, local fields, phonons or spin–orbit coupling", "program": "dft", "known_error": "In our tests on 54 crystals with direct gaps over 1.2 eV, it missed the refractive index measured below the gap by 3% on average, while Abbe numbers were about a quarter too high, and absorption near the edge was often only half the measured."}, "notes": ["The onsets share the error of HSE06's gap. In our tests on 80 compounds of Cu or Ag, HSE06 missed the measured gap by 0.35 eV on average, and was usually too narrow.", "The remaining notes are on the crystal's structure and ground state.", "r²SCAN puts Cu's and Ag's filled d levels too high, so such a compound's gap is typically 0.6 to 1.1 eV too narrow, and can close."], "values": {"refractive_index_at_long_wavelengths": 2.32, "electronic_permittivity": 5.36, "refractive_index_at_589_nm": 2.47, "refractive_index_at_589_nm_by_polarisation": {"across c": 2.54, "along c": 2.32}, "birefringence_at_long_wavelengths": 0.143, "birefringence_at_589_nm": 0.218, "abbe_number": null, "onset_of_direct_absorption_at_1_per_μm_eV": 2.58, "onset_above_band_gap_eV": 0.05, "onset_of_direct_absorption_at_10_per_μm_eV": 3.49, "direct_absorption_at_589_nm_per_μm": 0, "efficiency_of_an_ideal_solar_cell_0.5_μm_thick_by_direct_absorption_percent": 10.7}, "structure": {"cell": {"a": 4.134, "c": 9.022}, "sites": [["Ba", "1a", 0, 0, 0], ["Sr", "1b", 0.5, 0.5, 0.3323], ["Cu", "2c", 0.5, 0, 0.659], ["Se", "1a", 0, 0, 0.501], ["Se", "1b", 0.5, 0.5, 0.8199], ["F", "2c", 0.5, 0, 0.1803]], "relaxed_in": "r²SCAN", "starting_structure": "a calculated one from the Open Quantum Materials Database"}, "ground_state": {"method": "r²SCAN", "program": "dft", "energy_above_hull_meV_per_atom": 6, "magnetic_order": "none"}, "notes_on_the_results": {"notes": ["Every transition is moved up by 0.72 eV, which makes the least direct gap 2.53 eV, as in HSE06. That is also its band gap.", "The transition across r²SCAN's least direct gap, at Γ, is allowed: its Kane energy 2|p|²/m is 1.92 eV, as a mean over polarisations (2.9 across c and 0.00 along c). That is summed over the 2 transitions within about 0.03 eV of the lowest.", "Some polarisation reaches 1 per μm at 2.55 eV, and at 3.21 eV all of them do, a spread of 0.66 eV. By axis, it is first reached at 2.55 eV across c and 3.21 eV along c.", "Up to 10 eV, the mean ε₂, smoothed, has peaks of 6.5 at 4.5 eV, 5.6 at 6.0 eV, 9.5 at 7.3 eV and 5.8 at 8.9 eV.", "The mean index rises by 0.2034 from 656 to 486 nm, for an Abbe number of 7.2, which doesn't count, since the crystal absorbs at or near those wavelengths.", "Sunlight (AM1.5G) offers 5.8 mA/cm² above the band gap of 2.53 eV, of which a film 500 nm thick on a mirror, with no reflection at its front, absorbs 5.2. With only the radiative loss of a perfect absorber with that gap, a film's efficiency would be 10.7%."]}, "run_times": {"this_property": ["HSE06 single point (8 atoms, 64 k-points): 16 s on 16 vCPUs (AMD EPYC).", "r²SCAN single point with independent-particle optics, 2 runs (8 atoms, 100 k-points): 17 s (1 k-point for the optics, 24 empty bands) and 2.4 min (41 empty bands) on 4 vCPUs (AMD EPYC).", "Together these used 15 vCPU-minutes."]}}